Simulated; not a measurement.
{"formula": "NaMg2RhH8", "space_group": "P-3m1", "property": "relaxed structure and formation energy", "method": {"name": "r²SCAN", "program": "dft", "known_error": "On compounds other than oxides and halides in our tests, it missed measured formation enthalpies by 0.06 eV per atom and volumes by 1.6% on average. Its competing phases and elements may have used any of our builds. Put on one zero, their energies agreed within 0.13 meV per atom in nine of ten, but about one magnetic run in fifty ended in another state."}, "notes": ["The hull is built from a list of measured and predicted phases of these elements, in the same method. Most of those were relaxed by a learned potential and then loosely by DFT, which in a few left the potential's cell as it was.", "In our tests the cohesive energies of 22 transition metals missed by 0.4 eV per atom on average, and a compound carries its elements' errors in proportion.", "The formation energy leaves out zero-point energy, which matters with so much hydrogen.", "A label such as H1 counts that element's sites, in the structure's order.", "The formation energy is relative to bcc Na, hcp Mg, fcc Rh and H₂ molecules.", "Our list of phases has no other structure of this formula, so none was compared.", "The gap in r²SCAN is typically 20 to 30% too narrow, by our tests."], "structure": {"cell": {"a": 4.555, "c": 6.915}, "sites": [["Na", "1a", 0, 0, 0], ["Mg", "2d", "1/3", "2/3", 0.3492], ["Rh", "1b", 0, 0, 0.5], ["H", "2d", "1/3", "2/3", 0.0921], ["H", "6i", 0.1668, 0.8332, 0.6404]], "relaxed_in": "r²SCAN", "before_relaxation": {"source": "a calculated one from the Alexandria database", "space_group": "P-3m1", "cell": {"a": 4.575, "c": 6.52}, "sites": [["Na", "1a", 0, 0, 0], ["Mg", "2d", "1/3", "2/3", 0.3418], ["Rh", "1b", 0, 0, 0.5], ["H", "2d", "1/3", "2/3", 0.0683], ["H", "6i", 0.1684, 0.8316, 0.6502]]}}, "values": {"formation_energy_eV_per_atom": -0.298, "energy_above_hull_meV_per_atom": 36, "cohesive_energy_eV_per_atom": 2.68, "band_gap_eV": 2.0, "gap_is_direct": false, "least_direct_gap_eV": 2.92, "density_g_per_cm3": 2.44, "volume_Å3_per_atom": 10.35, "magnetic_order": "none", "dimensions_of_bonding": 3, "is_polar": false, "nearest_neighbours_Å": {"Rh–H": 1.64, "Mg–H": 1.78, "Na–H": 2.71}, "neighbours": {"Na": "12 H (6 at 2.71 and 6 at 2.81 Å) [distorted NaH₁₂ icosahedron]", "Mg": "10 H (1 at 1.78, 6 at 2.28 and 3 at 2.40 Å)", "Rh": "6 H at 1.64 Å [RhH₆ octahedron]", "H1": "1 Mg at 1.78 Å and 3 Na at 2.71 Å", "H2": "1 Rh at 1.64 Å, 3 Mg (2 at 2.28 and 1 at 2.40 Å) and 1 Na at 2.81 Å"}, "shortest_distances_of_other_pairs_Å": {"Mg–Rh": 2.83, "Mg–Mg": 3.36, "Na–Rh": 3.46, "Na–Mg": 3.57}, "lowest_mixture_of_other_formulas": [{"formula": "Mg3Rh2H12", "space_group": "R3m", "share_of_atoms": 0.472, "formation_energy_eV_per_atom": -0.324, "structure_is_from": "our own calculations"}, {"formula": "Na3RhH6", "space_group": "Pnma", "share_of_atoms": 0.278, "formation_energy_eV_per_atom": -0.415, "structure_is_from": "the Materials Project"}, {"formula": "MgH2", "space_group": "P4_2/mnm", "share_of_atoms": 0.25, "formation_energy_eV_per_atom": -0.265, "structure_is_from": "the Materials Project"}], "energy_above_that_mixture_meV_per_atom": 36}, "notes_on_the_results": {"notes": ["DFT reaches this structure both by itself and after a learned potential has taken the relaxation's first steps. No distortion of lower symmetry was looked for, except any that an order of spins or orbitals brings, so the crystal may be unstable against one.", "Through its 12 H, Na shares faces with 6 Mg and 2 Rh, edges with 6 Na, and corners with 6 Mg. Through its 10 H, Mg shares faces with 3 Na, 3 Mg and 3 Rh, and corners with 3 Na and 6 Mg. Through its 6 H, Rh shares faces with 2 Na and 6 Mg.", "No moments survive from a start with parallel spins.", "The band gap is indirect, from Γ to M. The least direct gap lies at a point near k = (0.42, 0, 0.13). Here k is in the reciprocal axes of the conventional cell."]}, "run_times": {"relaxation_and_ground_state": ["The learned potential PET-MAD, first guess at the structure, which DFT may not use (12 atoms): 10 s on 4 vCPUs (AMD EPYC).", "r²SCAN single point, 3 runs (12 atoms): from 9 s (100 k-points, spin-polarised) to 11 s (384 k-points) on 4 vCPUs (Intel Xeon), summing to 29 s.", "r²SCAN relaxation, 2 runs (12 atoms): 8 s (75 k-points, 6 steps) and 14 s (100 k-points, 7 steps) on 4 vCPUs (Intel Xeon).", "r²SCAN single point with band energies, 3 runs (12 atoms, 100 k-points): from 5 s (bands at 12 k-points) to 9 s (bands at 32 k-points) on 4 vCPUs (Intel Xeon), summing to 23 s.", "Together these used 5.6 vCPU-minutes."]}}